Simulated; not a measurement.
{"material": "amorphous SiO₂/largely crystalline HfO₂ with an oxide layer of 75% Ag and 25% Sr", "family": "dipole layers between amorphous silica and largely crystalline hafnia", "design": {"dopant": "Ag", "codopant": "Sr", "share": 25}, "added_cations_1e14_per_cm2": {"Ag": 5.44, "Sr": 1.81}, "method": "Learned potentials made this structure. NEP89 quenched the two films, and PET-MAD relaxed them, and then, with every mass set to 25 u, melted the middle of the stack at 5000 K, held it at 3200 K for 4.5 ps, cooled it to 1400 K in 9 ps and then to 100 K, and relaxed it. r²SCAN at 500 eV (PAW, Γ point, dipole correction) then relaxed it for up to 12 steps, towards 0.12 eV/Å. Atoms tagged 0 stayed where the potentials put them, and those tagged 2 moved as one body. The undoped stacks' and crystalline oxides' values were calculated beforehand in the DFT code, with the same PAW files. A threshold shift is the vacuum step of a blank, which is the same stack with a layer of HfO₂, less this stack's.", "check_against_measurements": "This method missed its check: for six elements, differences between mean shifts were 0.32 V off, where 0.25 was allowed and predicting no change gives 0.44. That supports a large change's direction, and not its size. The other quantities are unchecked. No measured shift was compared for Ag. Measured with Sr alone, in other stacks: the most negative of five caps of unknown dose (Kirsch et al., Applied Physics Letters, 2008), whose shifts were 0.25 to 0.6 V in size (Sivasubramani et al., VLSI Symposium 2007).", "limits": "There is no silicon channel, gate metal or fixed charge, and the layer was put at the interface by hand. The potentials have no explicit long-range electrostatics. PET-MAD's energies favour large dipoles more than r²SCAN's do, so it probably exaggerates differences between layers. The slab's free faces can set its gap. The melt's height is fixed by an assumed volume for each oxide, which the added thickness mostly repeats.", "note": "This is one small glass. Its step scatters from glass to glass by 0.6 to 1.2 V, depending on the layer, so only the mean of many is a prediction. A state's shares are as the DFT code divides it among the atoms, and another division would give other shares.", "zero_of_the_shifts": "The blank only adds HfO₂ to HfO₂, which should shift nothing, yet its vacuum step lies 0.26 ± 0.05 V from that of the stack with no layer, for an unknown cause. So the zero of these shifts is unsure by about that much, and those from the blank were mostly more negative than the measured ones.", "threshold_shift_of_all_cells_V": {"mean": -1.051, "standard_error": 0.075, "cells": 123, "mean_from_the_stack_with_no_layer": -0.787}, "r2SCAN": {"vacuum_step_hafnia_less_silica_eV": 0.736, "slab_gap_eV": 2.375, "highest_filled_state_shares": {"Si": 0.0, "O": 0.49, "Hf": 0.03, "Ag": 0.47, "Sr": 0.0}, "lowest_empty_state_shares": {"Si": 0.08, "O": 0.51, "Hf": 0.03, "Ag": 0.37, "Sr": 0.01}, "threshold_shift_V": -2.818, "largest_force_left_eV_per_angstrom": 0.135, "dopants": {"Ag": {"effective_coordination_number": 3.81, "oxygen_bond_angstrom": 2.359, "share_of_its_oxygens_on_Si": 0.57, "share_of_its_oxygens_on_Hf": 0.74}, "Sr": {"effective_coordination_number": 5.35, "oxygen_bond_angstrom": 2.555, "share_of_its_oxygens_on_Si": 0.5, "share_of_its_oxygens_on_Hf": 0.67}}, "Si_O_Si_bridges": 41, "oxygens_on_one_Si": 14, "O_O_bonds": 0}, "structure_from_the_learned_potentials": {"cell_angstrom": [10.5, 10.5, 28.0], "elements": "Si Si Si O O Si O Si O O O O O Si O Si O Si O O O Si O O Si O O O O O Si Si Si O Si Si O Si O O O O Si O Si O O O O O Si Si O O O Si Si O O O Si O O Si O O O O O O O O Hf O O O Hf O O O O O O O O O O O Hf Hf O O O O Hf O Hf Hf Hf Hf Hf O O O O Hf O Hf O Hf Hf O O O O Hf O O Hf O Hf Hf Hf O O Hf Hf O Hf Hf O O O O Hf O O O O O O O O O O O Ag Ag O O Ag Ag O Sr Ag Ag Sr", "tags": "1000001001111010101000100000111111001100000110100011111111101111011010001222122122122221111112211121212112121222112111222112211122122121112212211111111111111", "positions_angstrom": [[2.18, 7.879, 13.824], [4.351, 6.326, 8.595], [2.448, 8.462, 7.746], [2.838, 4.144, 5.906], [7.627, 9.33, 5.048], [5.653, 1.527, 7.496], [5.167, 0.692, 8.83], [7.677, 0.293, 5.743], [6.146, 0.677, 6.176], [0.657, 1.633, 11.232], [8.704, 6.599, 12.321], [3.868, 6.562, 10.14], [0.295, 6.326, 17.227], [7.079, 5.138, 5.849], [7.306, 2.205, 14.654], [1.261, 4.443, 6.156], [2.099, 3.527, 10.092], [0.442, 7.311, 6.097], [4.036, 9.291, 10.562], [1.574, 8.473, 6.363], [0.241, 3.421, 5.355], [9.214, 2.897, 5.671], [5.174, 7.788, 12.19], [8.537, 1.519, 5.012], [8.112, 7.9, 5.678], [5.745, 7.101, 8.437], [7.882, 7.853, 7.299], [10.353, 6.924, 7.548], [10.017, 3.657, 10.016], [9.893, 7.876, 10.206], [0.354, 7.217, 9.106], [7.957, 1.456, 13.279], [8.497, 7.428, 10.95], [0.907, 5.876, 9.807], [7.291, 6.694, 8.289], [4.309, 4.074, 6.585], [8.792, 2.324, 12.107], [3.894, 7.759, 11.268], [3.362, 9.729, 8.094], [4.557, 2.524, 6.897], [8.149, 4.062, 5.287], [8.451, 0.153, 7.161], [8.473, 1.536, 8.029], [7.862, 6.488, 9.768], [3.844, 10.436, 9.443], [7.405, 5.312, 7.44], [1.477, 8.374, 9.025], [3.285, 7.091, 7.661], [7.002, 2.208, 8.099], [9.685, 7.836, 5.244], [2.71, 1.052, 16.291], [9.697, 2.248, 10.771], [3.591, 8.355, 14.496], [3.26, 1.383, 14.732], [5.842, 9.424, 17.388], [3.278, 2.853, 14.026], [6.31, 3.55, 14.896], [9.025, 1.319, 9.568], [5.279, 1.598, 16.575], [4.376, 4.826, 8.019], [2.182, 2.203, 11.027], [7.857, 8.852, 11.238], [2.98, 2.456, 12.421], [0.867, 4.33, 9.386], [0.984, 4.418, 7.776], [2.982, 1.069, 10.189], [7.022, 4.672, 13.965], [9.368, 2.627, 7.269], [2.236, 3.878, 14.642], [7.318, 6.586, 5.114], [1.026, 5.926, 5.518], [5.529, 4.662, 5.659], [0.923, 9.861, 18.87], [3.857, 6.314, 21.165], [6.344, 1.068, 22.924], [3.857, 9.813, 21.167], [9.309, 7.856, 17.319], [6.386, 6.314, 20.968], [1.139, 6.31, 20.989], [2.471, 4.768, 18.63], [6.343, 4.565, 22.922], [3.544, 1.06, 22.985], [5.029, 0.98, 19.297], [8.784, 8.062, 22.988], [1.098, 4.56, 22.945], [6.344, 8.07, 22.918], [9.113, 2.807, 21.173], [6.696, 0.838, 12.514], [4.051, 9.744, 18.639], [6.837, 0.392, 16.414], [2.491, 0.479, 19.001], [5.422, 4.531, 19.132], [1.611, 6.558, 14.523], [6.386, 9.821, 20.964], [2.395, 6.311, 22.568], [5.061, 8.064, 19.416], [1.41, 6.417, 18.94], [5.147, 8.249, 15.781], [10.231, 1.059, 21.468], [0.832, 5.025, 15.653], [7.636, 9.812, 22.552], [1.108, 0.823, 15.968], [1.14, 9.812, 20.987], [9.471, 4.965, 15.131], [4.782, 6.744, 17.08], [2.395, 2.809, 22.568], [6.642, 7.218, 14.999], [10.228, 4.558, 21.47], [4.828, 3.369, 14.153], [7.636, 6.312, 22.555], [2.395, 9.811, 22.569], [9.113, 9.81, 21.171], [10.23, 8.045, 19.296], [7.796, 6.628, 17.972], [6.388, 2.81, 20.965], [1.334, 2.999, 18.708], [2.861, 2.357, 17.292], [6.267, 3.998, 16.45], [7.636, 2.808, 22.554], [3.544, 8.061, 22.984], [4.975, 4.563, 21.449], [5.602, 2.596, 18.225], [5.937, 6.432, 18.683], [1.141, 2.805, 20.986], [3.859, 2.812, 21.169], [8.28, 6.322, 14.265], [10.341, 9.94, 15.341], [0.003, 4.543, 19.392], [4.974, 8.065, 21.446], [4.976, 1.063, 21.448], [8.619, 9.833, 16.749], [1.1, 8.062, 22.945], [8.782, 4.558, 22.986], [9.048, 0.46, 14.004], [10.229, 8.061, 21.47], [0.496, 9.063, 17.037], [10.457, 1.142, 19.259], [7.449, 1.942, 17.937], [1.1, 1.063, 22.945], [8.786, 1.058, 22.987], [0.445, 3.529, 17.009], [9.114, 6.311, 21.176], [3.542, 4.563, 22.983], [2.417, 8.228, 18.871], [9.35, 7.794, 15.268], [1.092, 9.126, 13.908], [3.801, 4.678, 16.716], [7.88, 0.304, 19.384], [2.526, 7.757, 12.177], [6.034, 9.915, 14.87], [5.539, 5.862, 12.936], [7.424, 8.967, 13.377], [3.411, 10.127, 16.717], [8.713, 4.137, 17.678], [10.228, 9.465, 12.082], [6.877, 0.123, 10.354], [4.539, 10.382, 13.097]]}, "structure_after_r2SCAN": {"cell_angstrom": [10.5, 10.5, 28.0], "elements": "Si Si Si O O Si O Si O O O O O Si O Si O Si O O O Si O O Si O O O O O Si Si Si O Si Si O Si O O O O Si O Si O O O O O Si Si O O O Si Si O O O Si O O Si O O O O O O O O Hf O O O Hf O O O O O O O O O O O Hf Hf O O O O Hf O Hf Hf Hf Hf Hf O O O O Hf O Hf O Hf Hf O O O O Hf O O Hf O Hf Hf Hf O O Hf Hf O Hf Hf O O O O Hf O O O O O O O O O O O Ag Ag O O Ag Ag O Sr Ag Ag Sr", "tags": "1000001001111010101000100000111111001100000110100011111111101111011010001222122122122221111112211121212112121222112111222112211122122121112212211111111111111", "positions_angstrom": [[2.22, 7.808, 13.718], [4.351, 6.326, 8.595], [2.448, 8.462, 7.746], [2.838, 4.144, 5.906], [7.627, 9.33, 5.048], [5.653, 1.527, 7.496], [5.214, 0.654, 8.809], [7.677, 0.293, 5.743], [6.146, 0.677, 6.176], [0.687, 1.613, 11.095], [8.849, 6.439, 12.171], [3.836, 6.539, 10.11], [0.441, 6.157, 16.958], [7.079, 5.138, 5.849], [7.48, 2.072, 14.511], [1.261, 4.443, 6.156], [2.104, 3.575, 10.052], [0.442, 7.311, 6.097], [4.074, 9.29, 10.54], [1.574, 8.473, 6.363], [0.241, 3.421, 5.355], [9.214, 2.897, 5.671], [5.147, 7.691, 12.159], [8.537, 1.519, 5.012], [8.112, 7.9, 5.678], [5.745, 7.101, 8.437], [7.882, 7.853, 7.299], [10.353, 6.924, 7.548], [10.014, 3.672, 9.945], [9.814, 7.981, 10.144], [0.314, 7.261, 9.106], [8.161, 1.397, 13.142], [8.475, 7.343, 10.904], [0.84, 5.919, 9.819], [7.291, 6.694, 8.289], [4.309, 4.074, 6.585], [8.887, 2.418, 12.045], [3.888, 7.738, 11.231], [3.362, 9.729, 8.094], [4.557, 2.524, 6.897], [8.149, 4.062, 5.287], [8.451, 0.153, 7.161], [8.473, 1.536, 8.029], [7.955, 6.381, 9.69], [3.883, 10.425, 9.421], [7.405, 5.312, 7.44], [1.465, 8.388, 9.016], [3.285, 7.091, 7.661], [7.002, 2.208, 8.099], [9.685, 7.836, 5.244], [3.092, 0.916, 16.195], [9.735, 2.269, 10.701], [3.646, 8.209, 14.37], [3.29, 1.227, 14.542], [6.075, 9.235, 17.171], [3.389, 2.696, 13.859], [6.397, 3.348, 14.646], [9.04, 1.306, 9.543], [5.367, 1.368, 16.147], [4.376, 4.826, 8.019], [2.2, 2.198, 10.904], [7.572, 8.59, 11.204], [2.998, 2.382, 12.281], [0.859, 4.377, 9.379], [0.984, 4.418, 7.776], [2.987, 1.095, 10.029], [7.065, 4.464, 13.686], [9.368, 2.627, 7.269], [2.473, 3.814, 14.519], [7.318, 6.586, 5.114], [1.026, 5.926, 5.518], [5.529, 4.662, 5.659], [1.134, 9.732, 18.554], [4.081, 6.142, 20.864], [6.569, 0.896, 22.623], [4.082, 9.642, 20.866], [9.476, 7.684, 17.035], [6.611, 6.142, 20.667], [1.364, 6.138, 20.688], [2.646, 4.654, 18.31], [6.568, 4.394, 22.621], [3.769, 0.888, 22.684], [5.223, 0.828, 18.978], [9.008, 7.89, 22.687], [1.323, 4.389, 22.644], [6.568, 7.899, 22.617], [9.338, 2.635, 20.872], [6.955, 0.728, 12.343], [4.292, 9.548, 18.432], [7.008, 0.232, 16.246], [2.714, 0.316, 18.686], [5.578, 4.35, 18.835], [1.625, 6.437, 14.278], [6.61, 9.649, 20.663], [2.62, 6.139, 22.267], [5.285, 7.871, 19.142], [1.61, 6.31, 18.655], [5.285, 8.116, 15.55], [10.456, 0.887, 21.167], [0.889, 4.882, 15.421], [7.861, 9.64, 22.251], [1.421, 0.742, 16.141], [1.365, 9.64, 20.686], [9.53, 4.708, 14.92], [4.939, 6.631, 16.862], [2.62, 2.638, 22.267], [6.667, 6.984, 14.706], [10.453, 4.387, 21.169], [4.969, 3.076, 13.841], [7.861, 6.14, 22.254], [2.62, 9.639, 22.268], [9.338, 9.638, 20.87], [10.451, 7.879, 18.996], [7.979, 6.411, 17.668], [6.613, 2.638, 20.664], [1.534, 2.898, 18.442], [3.308, 2.276, 17.159], [6.255, 3.847, 16.174], [7.861, 2.636, 22.253], [3.768, 7.889, 22.683], [5.2, 4.392, 21.148], [5.492, 2.476, 17.81], [6.139, 6.234, 18.42], [1.365, 2.634, 20.685], [4.084, 2.641, 20.868], [8.322, 6.072, 14.063], [10.611, 10.049, 15.289], [0.19, 4.353, 19.094], [5.198, 7.893, 21.145], [5.201, 0.892, 21.147], [8.883, 9.77, 16.475], [1.324, 7.891, 22.644], [9.007, 4.386, 22.685], [9.357, 0.475, 13.788], [10.454, 7.89, 21.169], [0.703, 8.823, 16.726], [10.636, 0.968, 18.976], [7.448, 1.812, 17.594], [1.325, 0.891, 22.644], [9.011, 0.886, 22.686], [0.631, 3.344, 16.732], [9.338, 6.139, 20.875], [3.767, 4.391, 22.682], [2.629, 8.074, 18.593], [9.339, 7.538, 15.046], [1.179, 9.086, 13.847], [3.874, 4.806, 16.201], [8.024, 0.392, 19.216], [2.484, 7.769, 12.055], [6.284, 9.709, 14.656], [5.409, 5.72, 12.905], [8.0, 8.904, 13.389], [3.697, 9.919, 16.483], [8.832, 3.885, 17.47], [10.48, 9.393, 11.936], [7.011, -0.079, 10.223], [4.823, 10.29, 12.972]]}, "run_times": ["melt and quench of 2 cells with the learned potential PET-MAD, 64 runs (157 atoms): 2,708 to 5,599 s each on 4 vCPUs (AMD EPYC, Intel Xeon).", "r²SCAN relaxation, 125 runs (157 atoms): 108 to 845 s each on 16 vCPUs (AMD EPYC, Intel Xeon).", "HSE06 single point, 4 runs (157 atoms): 424 to 968 s each on 16 vCPUs (AMD EPYC, Intel Xeon)."]}